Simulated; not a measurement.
{"formula": "K2Bi8Se13", "space_group": "C2/m", "property": "phonon spectrum", "method": {"name": "harmonic phonons by finite displacements in r²SCAN+rVV10", "program": "The DFT code for the forces and phonopy 4.13 for the interpolation, with our own scripts for the force constants and sums", "known_error": "In our tests of r²SCAN on insulators without moments, the highest optical frequency at Γ, without any longitudinal shift, was typically 1.3% from the measured one (91 crystals) and the entropy at 298 K 1.2% (62), with nine in ten within about 6 and 4%, but one soft polar mode was 30% too low."}, "notes": ["The force constants are from frozen waves at 6 distinct wavevectors, on a superlattice that is at least 8 Å across.", "The LO–TO splitting is from Born charges and ε∞ found by perturbation theory with r²SCAN.", "The optical frequencies at Γ are without the shift of the longitudinal modes.", "On a superlattice under 10 Å across the displacements may be off by 5% or more, since it has few of the long waves on which they rest.", "The sums over the modes are given whether or not the crystal survives to each temperature, and leave out anharmonicity and thermal expansion.", "An instability between the calculated wavevectors could be missed, as could a weak one to a uniform strain.", "The Debye temperature is that of a Debye spectrum with the same mean frequency, and can lie far from the usual one, which rests on the sound waves.", "The dispersion's lines are in the reciprocal axes of the conventional cell, and run from Γ up to the wave that doubles the primitive cell. A point with * is interpolated, which is least sure for the lowest branches, and can make a real mode imaginary. At ζ = 0 the longitudinal modes have their shift for that direction. On a superlattice under 10 Å across, a low mode with * can be off by half or more, as one was in our test of HfVGe.", "Wavevectors q are in the reciprocal axes of the conventional cell.", "The vibrations are calculated without spin–orbit coupling, which can shift them with such heavy atoms.", "The remaining notes are on the crystal's structure and ground state.", "Without spin–orbit coupling, the gap in r²SCAN+rVV10 of a compound of Pb, Bi or Po can be far wider than the real one, as it is in PbTe and Bi₂Te₃.", "With spin–orbit coupling a gap in r²SCAN+rVV10 is usually too narrow, so it needn't be nearer the real one than the gap without."], "caution": "The crystal's structure or ground state is in some doubt; see the notes after the results.", "values": {"has_imaginary_modes": false, "highest_frequency_cm-1": 196, "optical_frequencies_at_gamma_cm-1": [21, 30, 31, 35, 37, 39, 39, 42, 43, 47, 49, 49, 50, 51, 55, 57, 65, 67, 70, 71, 72, 75, 78, 81, 82, 83, 84, 89, 92, 98, 100, 101, 102, 106, 112, 115, 117, 119, 121, 125, 125, 126, 129, 131, 135, 135, 137, 137, 137, 138, 139, 141, 150, 153, 157, 159, 160, 162, 166, 167, 170, 172, 177, 186, 190, 195], "highest_longitudinal_frequency_at_gamma_cm-1": 196, "frequencies_at_zone_boundary_cm-1": {"q = (0, 0, 1/2)": [14, 17, 17, 23, 30, 34, 35, 37, 38, 39, 40, 44, 44, 46, 48, 48, 53, 55, 59, 63, 68, 69, 70, 72, 75, 81, 81, 81, 84, 87, 89, 94, 100, 100, 101, 102, 108, 113, 117, 119, 120, 121, 122, 125, 128, 132, 134, 134, 137, 137, 137, 139, 140, 140, 143, 150, 156, 158, 159, 160, 160, 167, 171, 172, 175, 183, 186, 190, 196], "q = (1, 0, 0)": [15, 16, 19, 24, 26, 30, 35, 35, 38, 38, 41, 42, 42, 44, 50, 50, 53, 56, 59, 65, 67, 69, 69, 77, 78, 79, 79, 83, 84, 90, 95, 96, 99, 100, 104, 111, 113, 113, 118, 120, 121, 122, 124, 125, 127, 132, 133, 135, 136, 137, 138, 140, 142, 144, 146, 150, 152, 157, 158, 162, 165, 168, 168, 172, 175, 184, 185, 190, 196], "q = (1, 0, 1/2)": [17, 22, 24, 26, 27, 30, 31, 34, 39, 39, 40, 42, 43, 46, 51, 51, 53, 57, 58, 62, 63, 65, 73, 77, 77, 80, 81, 81, 83, 87, 89, 96, 100, 102, 103, 112, 114, 115, 117, 120, 120, 121, 123, 125, 125, 131, 135, 135, 137, 138, 138, 140, 140, 142, 143, 145, 155, 156, 158, 161, 161, 166, 167, 171, 178, 180, 187, 190, 196], "q = (1/2, 1/2, 0)": [36, 36, 41, 43, 43, 47, 47, 50, 50, 51, 53, 55, 55, 58, 58, 60, 67, 68, 71, 71, 72, 76, 81, 83, 84, 86, 87, 88, 92, 93, 94, 96, 99, 100, 102, 106, 109, 112, 118, 119, 121, 121, 128, 128, 129, 129, 131, 131, 132, 137, 137, 139, 142, 142, 144, 145, 146, 147, 147, 148, 152, 153, 154, 157, 157, 168, 172, 188, 189], "q = (1/2, 1/2, 1/2)": [36, 36, 41, 43, 43, 45, 47, 49, 50, 50, 52, 55, 56, 58, 59, 60, 67, 68, 71, 72, 73, 77, 79, 82, 83, 84, 86, 90, 93, 93, 96, 97, 98, 99, 101, 106, 111, 113, 117, 119, 121, 123, 124, 125, 128, 129, 129, 132, 133, 137, 138, 138, 141, 143, 145, 146, 146, 147, 147, 150, 150, 152, 153, 158, 158, 168, 172, 188, 188]}, "dispersion_cm-1": {"(ζ, 0, 0)": {"ζ = 0": [0, 0, 0, 21, 31, 31, 35, 37, 39, 39, 42, 43, 47, 49, 49, 51, 52, 55, 57, 65, 69, 70, 71, 72, 75, 78, 81, 82, 83, 86, 92, 97, 98, 99, 102, 106, 112, 115, 116, 119, 121, 121, 125, 126, 126, 131, 135, 135, 137, 137, 137, 138, 139, 141, 146, 153, 156, 159, 160, 162, 163, 167, 170, 172, 175, 182, 187, 190, 196], "ζ = 1/2*": [9, 11, 18, 21, 25, 32, 32, 37, 38, 41, 42, 43, 45, 46, 49, 50, 54, 54, 58, 66, 67, 67, 71, 76, 76, 79, 80, 82, 83, 89, 94, 98, 99, 100, 102, 106, 112, 115, 117, 119, 121, 121, 125, 125, 127, 131, 134, 135, 137, 137, 138, 139, 140, 143, 146, 152, 155, 157, 159, 162, 164, 167, 169, 172, 175, 182, 186, 190, 196], "ζ = 1": [15, 16, 19, 24, 26, 30, 35, 35, 38, 38, 41, 42, 42, 44, 50, 50, 53, 56, 59, 65, 67, 69, 69, 77, 78, 79, 79, 83, 84, 90, 95, 96, 99, 100, 104, 111, 113, 113, 118, 120, 121, 122, 124, 125, 127, 132, 133, 135, 136, 137, 138, 140, 142, 144, 146, 150, 152, 157, 158, 162, 165, 168, 168, 172, 175, 184, 185, 190, 196]}, "(0, ζ, 0)": {"ζ = 0": [0, 0, 0, 22, 30, 31, 35, 37, 39, 39, 42, 43, 47, 49, 49, 50, 51, 55, 57, 67, 68, 70, 71, 72, 78, 81, 82, 83, 84, 89, 92, 94, 97, 101, 102, 106, 112, 115, 117, 119, 121, 125, 125, 126, 129, 131, 135, 135, 137, 137, 137, 138, 139, 141, 150, 153, 157, 159, 160, 162, 166, 167, 170, 171, 172, 177, 187, 190, 195], "ζ = 1/2*": [36, 36, 41, 43, 44, 46, 48, 50, 50, 51, 52, 55, 56, 57, 58, 60, 68, 69, 70, 71, 72, 77, 81, 84, 85, 85, 86, 89, 92, 92, 95, 96, 96, 98, 106, 107, 111, 111, 118, 119, 120, 121, 128, 128, 128, 130, 130, 131, 131, 137, 137, 139, 143, 143, 143, 145, 146, 147, 147, 148, 151, 153, 154, 157, 157, 168, 172, 188, 189], "ζ = 1": [15, 16, 19, 24, 26, 30, 35, 35, 38, 38, 41, 42, 42, 44, 50, 50, 53, 56, 59, 65, 67, 69, 69, 77, 78, 79, 79, 83, 84, 90, 95, 96, 99, 100, 104, 111, 113, 113, 118, 120, 121, 122, 124, 125, 127, 132, 133, 135, 136, 137, 138, 140, 142, 144, 146, 150, 152, 157, 158, 162, 165, 168, 168, 172, 175, 184, 185, 190, 196]}, "(0, 0, ζ)": {"ζ = 0": [0, 0, 0, 21, 30, 31, 35, 37, 39, 39, 42, 43, 47, 49, 50, 51, 51, 55, 57, 65, 68, 70, 72, 72, 75, 78, 81, 82, 83, 84, 92, 95, 99, 100, 102, 104, 106, 112, 115, 117, 119, 121, 125, 125, 126, 130, 131, 135, 137, 137, 137, 138, 139, 141, 144, 152, 153, 157, 159, 162, 163, 167, 170, 172, 176, 185, 187, 190, 195], "ζ = 1/4*": [9, 10, 19, 20, 28, 33, 35, 36, 38, 40, 42, 44, 46, 47, 48, 49, 54, 55, 57, 66, 66, 69, 71, 72, 75, 80, 80, 82, 83, 85, 92, 94, 99, 100, 102, 102, 108, 112, 116, 118, 119, 121, 123, 125, 128, 131, 131, 135, 137, 137, 138, 139, 139, 141, 143, 151, 154, 157, 159, 161, 162, 167, 170, 172, 176, 184, 186, 190, 196], "ζ = 1/2": [14, 17, 17, 23, 30, 34, 35, 37, 38, 39, 40, 44, 44, 46, 48, 48, 53, 55, 59, 63, 68, 69, 70, 72, 75, 81, 81, 81, 84, 87, 89, 94, 100, 100, 101, 102, 108, 113, 117, 119, 120, 121, 122, 125, 128, 132, 134, 134, 137, 137, 137, 139, 140, 140, 143, 150, 156, 158, 159, 160, 160, 167, 171, 172, 175, 183, 186, 190, 196]}}, "density_of_states": {"bin_width_cm-1": 10, "percent_of_modes": [0, 1, 2, 5, 9, 7, 5, 6, 5, 7, 6, 6, 10, 9, 8, 7, 3, 2, 3, 1]}, "mean_frequency_cm-1": 104, "mean_frequency_by_element_cm-1": {"K": 104, "Bi": 74, "Se": 122}, "debye_temperature_of_the_mean_frequency_K": 199, "widest_gap_cm-1": 0, "zero_point_energy_meV_per_atom": 19.3, "vibrational_free_energy_meV_per_atom": {"50 K": 18, "100 K": 10, "200 K": -20, "298 K": -61, "600 K": -234, "1000 K": -522}, "vibrational_entropy_J_per_K_mol_atoms": {"50 K": 8.6, "100 K": 20.4, "200 K": 35.9, "298 K": 45.5, "600 K": 62.7, "1000 K": 75.4}, "isochoric_heat_capacity_J_per_K_mol_atoms": {"50 K": 13.0, "100 K": 20.4, "200 K": 23.6, "298 K": 24.3, "600 K": 24.8, "1000 K": 24.9}, "isochoric_specific_heat_at_298_K_J_per_g_K": 0.202, "mean_on_site_force_constant_N_per_m": {"K": 27, "Bi": 88, "Se": 76}, "rms_displacement_along_one_axis_at_298_K_Å": {"K": 0.155, "Bi": 0.12, "Se": 0.111}, "rms_displacement_along_one_axis_at_0_K_Å": {"K": 0.067, "Bi": 0.038, "Se": 0.046}, "rms_displacement_by_axis_at_298_K_Å": {"K": {"a": 0.156, "b": 0.16, "c": 0.147}, "Bi": {"a": 0.125, "b": 0.111, "c": 0.123}, "Se": {"a": 0.116, "b": 0.104, "c": 0.113}}}, "structure": {"cell": {"a": 27.205, "b": 4.165, "c": 12.14, "beta": 91.83}, "sites": [["K", "4i", 0.4135, 0, 0.4488], ["Bi", "4i", 0.0751, 0, 0.2057], ["Bi", "4i", 0.1888, 0, 0.9532], ["Bi", "4i", 0.2813, 0, 0.6329], ["Bi", "4i", 0.4411, 0, 0.121], ["Se", "2a", 0, 0, 0], ["Se", "4i", 0.111, 0, 0.7706], ["Se", "4i", 0.1405, 0, 0.3827], ["Se", "4i", 0.2544, 0, 0.1431], ["Se", "4i", 0.2915, 0, 0.4114], ["Se", "4i", 0.3703, 0, 0.929], ["Se", "4i", 0.4819, 0, 0.6975]], "relaxed_in": "r²SCAN+rVV10", "starting_structure": "a calculated one from the Materials Project"}, "ground_state": {"method": "r²SCAN+rVV10", "program": "dft", "energy_above_hull_meV_per_atom": 0, "magnetic_order": "none"}, "notes_on_the_results": {"notes": ["The zone's boundary is listed only where a wave doubles the cell. The softest mode there has 65% of its kinetic energy on Bi and 35% on Se, and moves the atoms mostly along b.", "The spectrum has no gap wider than 6 cm⁻¹.", "The remaining notes are on the crystal's structure and ground state.", "Learned potentials relaxed some other structures of this formula and put them higher, and DFT didn't calculate them, so one may still be lower.", "The ground state's band edges weren't searched for again with spin–orbit coupling, so its gap with that may be too wide."]}, "run_times": {"this_property": ["r²SCAN+rVV10 single point, 194 runs: from 30 s (23 atoms, 80 k-points) to 12 min (46 atoms, 40 k-points) on 16 vCPUs, summing to 12 h.", "r²SCAN DFPT permittivity and Born charges with their ground state (23 atoms, 40 k-points, further k-points of its own for the field's response): 5.9 min on 16 vCPUs (Intel Xeon).", "phonopy, phonon spectrum and thermal properties from given force constants (23 atoms): 6 s on 4 vCPUs (AMD EPYC).", "phonopy, phonon density of states from given force constants (23 atoms): 3 s on 4 vCPUs (AMD EPYC).", "phonopy, phonon dispersion from given force constants (23 atoms): 2 s on 4 vCPUs (AMD EPYC).", "Together these used 194 vCPU-hours."]}}